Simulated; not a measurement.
{"formula": "CsNa2PSe4", "space_group": "I-42m", "property": "electric field gradients and quadrupole couplings", "method": {"name": "r²SCAN+rVV10", "program": "dft", "known_error": "In our tests on 74 crystals, 83 quadrupole couplings of various elements lay typically 10% from the measured ones, and within 25% four times in five, though small ones can be far off."}, "notes": ["The gradients are for atoms at rest. Vzz is the tensor's principal value of largest size. A coupling is the size of eQVzz/h, for the isotope's tabulated quadrupole moment Q (Stone, IAEA, INDC(NDS)-0833, 2021).", "The remaining notes are on the crystal's structure and ground state.", "The gap in r²SCAN+rVV10 is typically 20 to 30% too narrow, by our tests."], "structure": {"cell": {"a": 7.422, "c": 8.812}, "sites": [["Cs", "2a", 0, 0, 0], ["Na", "4d", 0, 0.5, 0.25], ["P", "2b", 0, 0, 0.5], ["Se", "8i", 0.1752, 0.1752, 0.3606]], "relaxed_in": "r²SCAN+rVV10", "starting_structure": "a calculated one from the Alexandria database"}, "values": {"sites": {"Cs": {"Vzz_1e21_V_per_m2": -3.47, "asymmetry": 0.0, "isotope": "133Cs", "quadrupole_coupling_size_MHz": 0.288, "highest_NQR_line_MHz": 0.062}, "Na": {"Vzz_1e21_V_per_m2": 1.09, "asymmetry": 0.0, "Vzz_axis": "along c", "isotope": "23Na", "quadrupole_coupling_size_MHz": 2.73, "highest_NQR_line_MHz": 1.36}, "P": {"Vzz_1e21_V_per_m2": 0.152, "asymmetry": 0.0}, "Se": {"Vzz_1e21_V_per_m2": 48.4, "asymmetry": 0.06}}}, "ground_state": {"method": "r²SCAN+rVV10", "program": "dft", "energy_above_hull_meV_per_atom": 27, "magnetic_order": "none"}, "run_times": {"this_property": ["r²SCAN+rVV10 single point with electric field gradients (8 atoms, 192 k-points): 14 s on 4 vCPUs (AMD EPYC)."]}}